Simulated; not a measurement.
{"formula": "Ga2Al3", "space_group": "R-3m", "property": "plasma frequency and Fermi velocity", "method": {"name": "r²SCAN", "program": "The DFT code and BoltzTraP2 26.3.1", "known_error": "In our tests on 28 metals, its plasma frequencies missed the measured ones by 13% in the median and were mostly too high, most of all in the magnets Fe and FeSn, at 1.7 and 2.6 times the measured."}, "notes": ["BoltzTraP2 interpolated the bands from 1938 irreducible k-points. The sums over the Fermi surface are at 300 K, without spin–orbit coupling. The plasma frequency is Drude's, unscreened. All electrons are taken to have one mean free path λ, which isn't calculated. Correlations that make electrons heavier are left out."], "structure": {"cell": {"a": 2.865, "c": 34.611}, "sites": [["Ga", "6c", 0, 0, 0.4002], ["Al", "3a", 0, 0, 0], ["Al", "6c", 0, 0, 0.1996]], "relaxed_in": "r²SCAN", "starting_structure": "a calculated one from the Alexandria database"}, "values": {"plasma_frequency_eV": 11.66, "rms_fermi_velocity_1e5_m_per_s": 15.0, "resistivity_times_mean_free_path_1e-16_ohm_m2": 5.72, "lowest_plasma_frequency_eV": 11.5, "highest_plasma_frequency_eV": 11.97, "resistivity_times_mean_free_path_along_best_axis_1e-16_ohm_m2": 5.61, "resistivity_times_mean_free_path_along_worst_axis_1e-16_ohm_m2": 5.78}, "ground_state": {"method": "r²SCAN", "program": "dft", "energy_above_hull_meV_per_atom": 73, "magnetic_order": "none"}, "notes_on_the_results": {"notes": ["The plasma frequency is 11.50 eV in the ab plane and 11.97 along c, with a root mean square of 11.66. On their own k-mesh, these sums have 0.38 states per eV and atom at the Fermi level.", "The resistivity times λ is 5.78 × 10⁻¹⁶ Ω m² in the ab plane and 5.61 along c, with a harmonic mean of 5.72."]}, "run_times": {"this_property": ["r²SCAN single point with band energies, 5 runs (5 atoms, 675 k-points): from 8 s (bands at 111 k-points) to 14 s (bands at 320 k-points) on 4 vCPUs (AMD EPYC), summing to 59 s.", "r²SCAN single point with band energies, 2 runs (5 atoms, 675 k-points): 6 s (bands at 765 k-points) and 10 s (bands at 1,938 k-points) on 16 vCPUs (AMD EPYC).", "BoltzTraP2, band interpolation and Boltzmann transport, 4 runs (5 atoms): from 9 s (6 bands, 111 irreducible k-points) to 51 s (7 bands, 1,938 irreducible k-points) on 4 vCPUs (AMD EPYC), summing to 85 s.", "Together these used 14 vCPU-minutes."]}}